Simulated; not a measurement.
{"material": "amorphous Si₂N₂O", "defect": "interstitial Na", "method": "These results are calculated by density functional theory, in the hybrid HSE06 unless a key names another functional. The film is modelled by 6 periodic cells, with no surface, which were chosen from 32 for a low energy, a wide gap and few dangling bonds. First the learned potential PET-MAD-S 1.6 quenched 1 from the melt at about 60 K/ps, with springs to keep hot anions from pairing; learned NEP potentials quenched 5 from the melt at about 4 K/ps and a chosen density, with springs against gas molecules, and the learned PET-MAD-S 1.6 annealed those. r²SCAN then aged each by keeping whichever of over 100 local disturbances lowered it, and r²SCAN+rVV10 relaxed it to zero stress. Plain r²SCAN then relaxed its atoms once more. Each site is a random hollow of a cell. The film only relaxes about the defect, and isn't melted or annealed with it, so an impurity that was there during growth may be bonded otherwise. The search can move the defect by a bond or more, and to another place at each charge. Our plane-wave PAW DFT code relaxed each charge at fixed volume and spin, first in r²SCAN (500 eV) from distorted starts and from the neighbouring charges' structures, and then in HSE06 (450 eV) from the best of those, at the k-point (¼, ¼, ¼), with Γ too for the band edges. Spin–orbit coupling and zero-point motion are left out. Charged cells have Kumagai and Oba's correction, and vertical levels that of Gake et al., both in our own code, with the film's dielectric constants from perturbation theory in r²SCAN, at Γ in one to three of its cells.", "known_error": "In our tests, mostly on vacancies, H and main-group guests in oxides and nitrides, a site's thermodynamic level in HSE06 moved by 0.05 eV in VASP at the same structures (root mean square), by 0.2 in a cell four times as large, and by 0.2 with 60% more starts, which moved a mean of six sites by 0.1. Most hardly moved, and a few by 1 eV or more. Those starts moved HSE06's vertical levels by 0.4 eV, and formation energies in both HSE06 and r²SCAN by 0.2, apart from two sites in Si₃N₄. Where we compared them, HSE06's gaps of such cells lay from about 1.5 eV under measured ones (SiO₂ and AlN) to about 1 over (Nb₂O₅), so whether a level near an edge is in a real film's gap isn't settled.", "check_against_measurements": "We found no measured level of an identified defect in an amorphous nitride. In HSE06, eleven vertical levels in amorphous oxides were 0.9 eV from measured absorption, photoemission and detrapping energies (root mean square), which misses our bar of 0.6, though an absorption also has the attraction that these leave out. The error in a change was 1.2 eV, against 2.1 for predicting none. HSE06's thermodynamic levels in two silicate glasses failed against redox potentials in melts: under 80% of pairs were in order, and changes were worse than predicting none. A melt compensates each charge and these cells don't, and the errors follow the defect's charge, by about 1 eV for each unit.", "definitions": "A level is the Fermi level at which two relaxed charges are equal in energy, whatever barrier lies between them. A vertical level keeps the atoms of its first charge, and has no attraction between electron and hole. Each method's edges are its own highest filled and lowest empty levels of the same cell with nothing added. They can be tail states, and they and the film's own traps can lie on the miscoordinated atoms that a fast quench leaves. U is the level at which a charge gains an electron less that at which it loses one. It is given only at sites where every carrier is on or beside the defect, and the spin on the Na changes in both steps with no bond between anions made or broken, so its mean needn't be the difference of the mean levels. A carrier counts as spread if under about half of it lies in a sphere of 15 atoms' volume. So small a cell can't hold a shallow, hydrogen-like state. A state with no unpaired electron is spin-restricted. Each method has its own state of each charge, which is the lowest that it found, except that one with a spread carrier has to be 0.7 eV lower to count, and one with a carrier trapped elsewhere 0.5 eV. Charges that weren't tried can be lower, as the film itself can trap further carriers. A bond is any contact within 0.45 Å of the covalent radii's sum that no third atom bridges at over 80°. Formation energies have the Fermi level at the method's own valence edge, and exchange atoms with bcc Na. They leave out what the glass itself gained, where undoing the defect shows a gain. If the Na held all the change, its formal valence would be the charge.", "charges_tried": ["+1", "0"], "sites": 6, "levels": [{"charges": "+1/0", "above_valence_edge_in_hse06_ev": {"mean": 3.56, "standard_deviation": 0.44, "sites": 6}, "below_conduction_edge_in_hse06_ev": {"mean": 1.12, "standard_deviation": 0.31, "sites": 6}, "above_valence_edge_by_site_in_hse06_ev": [3.98, 3.84, 3.07, 3.72, 3.83, 2.95], "above_valence_edge_where_all_carriers_are_on_or_beside_the_defect_in_hse06_ev": {"mean": 3.07, "sites": 1}, "above_valence_edge_in_r2scan_ev": {"mean": 2.82, "standard_deviation": 0.46, "sites": 6}, "notes_on_hse06": ["At 5 of the 6 sites a carrier lies mainly on the film's atoms beyond the defect's first neighbours at charge 0, in a trap that the film has anyway or that the defect made.", "At 1 of the 6 sites the spin changes on the atoms beside the Na, and hardly on the Na itself."]}], "vertical_levels": [{"from_charge": "0", "to_charge": "+1", "above_valence_edge_in_hse06_ev": {"mean": -0.15, "sites": 1}, "below_conduction_edge_in_hse06_ev": {"mean": 4.38, "sites": 1}, "above_valence_edge_by_site_in_hse06_ev": [null, null, -0.15, null, null, null], "notes_on_hse06": ["At 5 of the 6 sites there is no value, as a carrier lay away from the defect, the orbital nearest the gap wasn't the defect's, the changed state wasn't found on it, or a calculation failed. The mean leaves such sites out.", "At 1 of the 6 sites it lies within the valence band."]}], "states_in_hse06": [{"charge": "+1", "sites_where_it_is_the_lowest_of_the_charges_tried_somewhere_in_the_gap": 6, "sites_by_unpaired_electrons": {"0": 6}, "bonds_of_the_added_Na": {"O": {"mean_number": 2.7, "mean_length_angstrom": 2.48}, "N": {"mean_number": 2.3, "mean_length_angstrom": 2.46}, "Si": {"mean_number": 0.2, "mean_length_angstrom": 2.92}}, "formation_energy_in_r2scan_ev": {"mean": -2.64, "standard_deviation": 0.84, "sites": 6}}, {"charge": "0", "sites_by_where_its_carriers_lie": {"some trapped elsewhere in the film": 5, "on or beside the defect": 1}, "sites_where_it_is_the_lowest_of_the_charges_tried_somewhere_in_the_gap": 6, "sites_by_unpaired_electrons": {"1": 6}, "sites_by_element_with_most_spin": {"Si": 6}, "the_guests_spin_and_bonds_are_of": "the 1 of these sites with no carrier elsewhere", "spin_on_the_added_Na_where_the_state_has_unpaired_electrons": {"mean": 0.09, "sites": 1}, "bonds_of_the_added_Na": {"N": {"mean_number": 2.0, "mean_length_angstrom": 2.68}, "O": {"mean_number": 1.0, "mean_length_angstrom": 2.73}, "Si": {"mean_number": 1.0, "mean_length_angstrom": 3.17}}, "formation_energy_in_r2scan_ev": {"mean": 0.18, "standard_deviation": 0.65, "sites": 6}}], "film": {"cells": 6, "atoms_in_a_cell": {"N": 44, "O": 22, "Si": 44}, "atoms_of_all_its_cells_by_number_of_bonds_in_r2scan": {"N": {"2": 3, "3": 257, "4": 4}, "O": {"2": 128, "3": 4}, "Si": {"4": 259, "5": 5}}, "density_in_r2scan_rvv10_g_per_cm3": 2.84, "static_dielectric_constant_in_r2scan": 6.31, "electronic_dielectric_constant_in_r2scan": 3.33, "gap_in_hse06_ev": 4.68, "gap_in_r2scan_ev": 3.73, "cells_found_to_trap_one_hole_stably_with_nothing_added_in_hse06": "6 of 6", "level_of_that_hole_above_valence_edge_in_hse06_ev": {"mean": 0.44, "standard_deviation": 0.3, "sites": 6}, "cells_found_to_trap_one_electron_stably_with_nothing_added_in_hse06": "6 of 6", "level_of_that_electron_above_valence_edge_in_hse06_ev": {"mean": 3.75, "standard_deviation": 0.5, "sites": 6}}, "run_times": ["a batch of r²SCAN relaxations in our DFT code, 49 runs (110 to 111 atoms): 11 to 655 s each on 16 vCPUs (AMD EPYC).", "a batch of r²SCAN single points in our DFT code, 6 runs (110 atoms): 8 to 13 s each on 16 vCPUs (AMD EPYC).", "a batch of HSE06 relaxations in our DFT code, 24 runs (110 to 111 atoms): 48 to 659 s each on 16 vCPUs (AMD EPYC).", "a batch of HSE06 single points in our DFT code, 7 runs (110 to 111 atoms): 23 to 86 s each on 16 vCPUs (AMD EPYC)."]}